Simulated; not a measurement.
{"formula": "CaMg5Pt2", "space_group": "Immm", "property": "electric field gradients and quadrupole couplings", "method": {"name": "r²SCAN", "program": "dft", "known_error": "These runs use's own PAW data, which differ from the ground state's."}, "notes": ["The gradients are for atoms at rest. Vzz is the tensor's principal value of largest size. A coupling is the size of eQVzz/h, for the isotope's tabulated quadrupole moment Q (Stone, IAEA, INDC(NDS)-0833, 2021). A site's number counts its element's sites in the structure's order.", "Spin–orbit coupling is left out, which can move the gradients at and beside Pt. In our tests it moved some heavy elements' by next to nothing, and Bi's in Bi₂Se₃ by over half.", "We haven't compared a gradient at Pt with measurement, so the known error doesn't cover it."], "caution": "Some of these results are doubtful; see the notes after them.", "structure": {"cell": {"a": 4.263, "b": 8.166, "c": 9.931}, "sites": [["Ca", "2a", 0, 0, 0], ["Mg", "2d", 0.5, 0, 0.5], ["Mg", "8l", 0, 0.1822, 0.3313], ["Pt", "4j", 0.5, 0, 0.2389]], "relaxed_in": "r²SCAN", "starting_structure": "a calculated one from the Alexandria database"}, "values": {"sites": {"Ca": {"Vzz_1e21_V_per_m2": 3.83, "asymmetry": 0.08, "isotope": "43Ca", "quadrupole_coupling_size_MHz": 3.78, "highest_NQR_line_MHz": 0.81}, "Mg1": {"Vzz_1e21_V_per_m2": -3.29, "asymmetry": 0.25, "isotope": "25Mg", "quadrupole_coupling_size_MHz": 15.8, "highest_NQR_line_MHz": 4.7}, "Mg2": {"Vzz_1e21_V_per_m2": 1.63, "asymmetry": 0.62, "isotope": "25Mg", "quadrupole_coupling_size_MHz": 7.82, "highest_NQR_line_MHz": 2.21}, "Pt": {"Vzz_1e21_V_per_m2": -6.6, "asymmetry": 0.0, "Vzz_axis": "along b"}}}, "ground_state": {"method": "r²SCAN", "program": "dft", "energy_above_hull_meV_per_atom": 46, "magnetic_order": "none"}, "notes_on_the_results": {"notes": ["By Löwdin's projections in the DFT code, Pt's d orbitals hold 9.50 electrons, and dxy + dx²−y² − (dxz + dyz)/2 − dz² is 0.00, with z along the axis of Vzz. These counts move charge from anions to cations, so they compare only between sites with like neighbours, and to about 0.03 electron. A positive imbalance makes Vzz more positive, but uneven p orbitals, which aren't counted, often outweigh it.", "The gradient at Pt is what is left of large parts that cancel.", "At Ca, Mg1 and Mg2, a coarser mesh of k-points may change the gradient by up to a quarter, or by 0.04 × 10²¹ V/m² where it is small."]}, "run_times": {"this_property": ["r²SCAN single point with electric field gradients (8 atoms, 2,400 k-points): 93 s on 4 vCPUs (Intel Xeon).", "r²SCAN single point with electric field gradients on a coarser k-mesh as a check (8 atoms, 1,152 k-points): 41 s on 4 vCPUs (Intel Xeon).", "r²SCAN single point (8 atoms, 540 k-points): 17 s on 4 vCPUs (AMD EPYC).", "Together these used 10 vCPU-minutes."]}}